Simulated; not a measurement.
{"formula": "Ba5Sn2Sb", "space_group": "I4/mcm", "property": "electric field gradients and quadrupole couplings", "method": {"name": "r²SCAN", "program": "dft", "known_error": "In our tests on 74 crystals, none a known magnet or with a U, 83 quadrupole couplings lay typically 10% from the measured ones, but small ones can be far off, and in four salts with nearly degenerate d orbitals Fe's Mössbauer splittings were mostly 1.6 to 3 times too large."}, "notes": ["The gradients are for atoms at rest. Vzz is the tensor's principal value of largest size. A coupling is the size of eQVzz/h, for the isotope's tabulated quadrupole moment Q (Stone, IAEA, INDC(NDS)-0833, 2021). A site's number counts its element's sites in the structure's order.", "Spin–orbit coupling is left out, which can move the gradients at and beside Sn and Sb. In our tests it moved some heavy elements' by next to nothing, and Bi's in Bi₂Se₃ by over half.", "The gradients are those of the magnetic state, whose order, uneven filling of the orbitals or slight distortion can give a site a gradient or an asymmetry that the structure's symmetry forbids. Where it makes a site's atoms differ, the largest is given. An NQR line leaves out the hyperfine field of that order, which would split it.", "The remaining notes are on the crystal's structure and ground state.", "r²SCAN can give a metal moments that are too large, or that the real one lacks, and can choose the wrong order."], "caution": "The crystal's structure or ground state is in some doubt; see the notes after the results.", "values": {"sites": {"Ba1": {"Vzz_1e21_V_per_m2": 13.6, "asymmetry": 0.0, "isotope": "137Ba", "quadrupole_coupling_size_MHz": 77.4, "highest_NQR_line_MHz": 38.7}, "Ba2": {"Vzz_1e21_V_per_m2": 4.38, "asymmetry": 0.12, "isotope": "137Ba", "quadrupole_coupling_size_MHz": 25.0, "highest_NQR_line_MHz": 12.5}, "Sn": {"Vzz_1e21_V_per_m2": 20.2, "asymmetry": 0.19}, "Sb": {"Vzz_1e21_V_per_m2": 4.54, "asymmetry": 0.0, "Vzz_axis": "along c", "isotope": "121Sb", "quadrupole_coupling_size_MHz": 59.6, "highest_NQR_line_MHz": 17.9}}}, "structure": {"cell": {"a": 9.131, "c": 16.517}, "sites": [["Ba", "4c", 0, 0, 0], ["Ba", "16l", 0.173, 0.673, 0.1456], ["Sn", "8h", 0.384, 0.884, 0], ["Sb", "4a", 0, 0, 0.25]], "relaxed_in": "r²SCAN", "starting_structure": "a calculated one from the Alexandria database"}, "ground_state": {"method": "r²SCAN", "program": "dft", "energy_above_hull_meV_per_atom": 13, "magnetic_order": "ferromagnetic", "kind_of_order_is_decided_in_this_method": false}, "notes_on_the_results": {"notes": ["By Löwdin's projections, Sb's p orbital along the axis of Vzz holds 1.32 electrons, and the two across it 1.35 each on average. These counts move charge from anions to cations, so they compare only between sites with like neighbours, and to about 0.03 electron. In our tests an imbalance of under 0.2 electron followed the gradient poorly.", "The remaining notes are on the crystal's structure and ground state.", "The magnetic order is undecided, since a rougher run with opposed spins, which are slight within the atomic spheres, ended near or below parallel spins and wasn't followed up."]}, "run_times": {"this_property": ["r²SCAN single point with electric field gradients (16 atoms, 75 k-points, spin-polarised): 27 s on 16 vCPUs (AMD EPYC).", "r²SCAN single point (16 atoms, 75 k-points, spin-polarised): 34 s on 16 vCPUs (AMD EPYC).", "Together these used 16 vCPU-minutes."]}}